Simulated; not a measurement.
{"formula": "Cs3BP2", "space_group": "C2/c", "property": "orbital make-up of the electronic states", "method": {"name": "r²SCAN+rVV10, with Löwdin's projections of the states", "program": "our DFT code", "known_error": "In our tests on 61 crystals, our DFT code and VASP agreed within 0.05 eV on a centre and 1 point on a share nine times in ten, but another choice of orbitals often changes a share by 10 to 60% of itself, and typically moves a centre by 0.1 eV, or by 0.3 for an early metal's d and 0.7 for a metal's p."}, "notes": ["Our DFT code projects the states on free atoms' orbitals, made orthogonal by Löwdin's method, and our own script averages over energy, so counts and shares are approximate.", "A shell's centre is the mean energy of the middle 80% of its filled states, over all its element's atoms, and its marks are the means around their 10% and 90% points. Its count includes its share of the bonds, so a formally empty shell has one too.", "Energies are from the valence-band top, and states are counted down to −17 eV. A shell may have gaps between its marks, so its centre is a mean and needn't be a level. Weight in a distant band can pull a mark far out, and the centre too.", "The shares of the highest filled and the lowest empty state are means over any states that are degenerate with them. Those within 0.3 eV can differ, since a flatter band nearby can outweigh that state.", "The empty d shell of Cs isn't projected on, so the other atoms' shares take in part of that weight.", "These states are calculated without spin–orbit coupling, which would split Cs 5p.", "The remaining notes are on the crystal's structure and ground state.", "The gap in r²SCAN+rVV10 is typically 20 to 30% too narrow, by our tests."], "caution": "Some of these results are doubtful; see the notes after them.", "values": {"filled_shells": {"Cs 5p": {"electrons_per_atom": 5.9, "centre_eV": -9.03, "lower_mark_eV": -9.7, "upper_mark_eV": -8.6}, "B 2p": {"electrons_per_atom": 2.6, "centre_eV": null, "lower_mark_eV": null, "upper_mark_eV": -1.6}, "P 3p": {"electrons_per_atom": 4.2, "centre_eV": -1.35, "lower_mark_eV": -4.1, "upper_mark_eV": -0.1}}, "shares_within_0.3_eV_of_the_valence_band_top_percent": {"P 3p": 91, "the rest": 9}, "shares_within_0.3_eV_of_the_conduction_band_bottom_percent": {"B 2p": 21, "P 3p": 9, "the rest": 70}, "shares_of_the_highest_filled_state_percent": {"P 3p": 94, "the rest": 6}, "shares_of_the_lowest_empty_state_percent": {"B 2p": 25, "P 3p": 8, "the rest": 67}}, "structure": {"cell": {"a": 9.76, "b": 9.581, "c": 9.824, "beta": 109.77}, "sites": [["Cs", "4e", 0, 0.1593, 0.25], ["Cs", "8f", 0.2032, 0.4495, 0.9823], ["B", "4e", 0, 0.788, 0.25], ["P", "8f", 0.1188, 0.2142, 0.6481]], "relaxed_in": "r²SCAN+rVV10", "starting_structure": "a measured one from the Crystallography Open Database"}, "ground_state": {"method": "r²SCAN+rVV10", "program": "our DFT code", "energy_above_hull_meV_per_atom": 0, "magnetic_order": "none"}, "notes_on_the_results": {"notes": ["Part of B 2p lies far down, among the s bands, which pull its lower mark down to −9.6 eV, and can pull its centre too, which comes out at −3.64 eV, so neither is given as a value.", "The highest energy at which Cs 5p holds most of the states is −8.44 eV, and the next band begins 4.30 eV above that.", "The rest of the states lies in shells that aren't named, such as most elements' outer s, or in no orbital, as between the atoms. At the conduction-band bottom it is so large that the named shells are a poor description. Most metals' empty p shells aren't projected on, so their neighbours' counts and shares take in part of that weight."]}, "run_times": {"this_property": ["Our DFT code, r²SCAN+rVV10 single point with density of states (12 atoms, 48 k-points, 486-point k-mesh for the density of states): 25 s on 16 vCPUs (AMD EPYC)."]}}